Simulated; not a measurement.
{"formula": "TaRu2Zn", "space_group": "P4/mmm", "property": "optical response and colour of a metal", "method": {"name": "r²SCAN", "program": "dft", "known_error": "In our tests on 21 metals, its reflectance near 633 nm missed the measured one by 4 percentage points in the median, but by 19 to 28 in copper, TiN and AuAl₂, and in an earlier test by 38 in VN."}, "notes": ["The spectrum is that of independent particles, without local fields or spin–orbit coupling. The free electrons' damping isn't calculated, but taken as 0.1 eV. The transitions between bands are smeared by 0.1 eV, and their lifetimes, which would smooth peaks and dips, are left out.", "A reflectance is a flat surface's at normal incidence, and the colour is that of its mirror reflection in daylight. They and ε are means over polarisations. The film is free-standing and has that mean ε, and the sunlight is AM1.5G. The sphere is far smaller than the wavelength, and a value for a range is a mean over photon energy. The dip is the lowest clear local minimum from 390 to 750 nm, and its place is only rough.", "The lowest plasmon is taken as the first energy at which ε₁ rises through zero with an ε₂ under 2, or under 5 if that zero is sharp. The strongest peak of energy loss can lie far higher. Over 8 eV ε₁ often grazes zero, so the plasmon can be many eV wide, and another zero could have counted. Its energy hasn't been tested against measurement."], "values": {"unscreened_plasma_energy_of_free_electrons_eV": 4.81, "least_unscreened_plasma_energy_over_polarisations_eV": 4.27, "polarisation_of_plasmon_and_onset": "along c", "lowest_plasmon_eV": 17.36, "interband_onset_eV": null, "reflectance_percent": {"450 nm": 60, "550 nm": 53, "633 nm": 47, "650 nm": 46}, "permittivity_at_633_nm": {"ε1": 23, "ε2": 15}, "dip_in_reflectance": {"wavelength_nm": 400, "reflectance_percent": 56}, "interband_ε2": {"0.5 eV": 44, "0.75 eV": 37, "1 eV": 21, "1.25 eV": 10, "1.5 eV": 9.1, "2 eV": 16, "3 eV": 28, "5 eV": 11}, "colour_CIELAB": {"L*": 78, "a*": -2, "b*": -6, "C*": 7}, "sunlight_absorbed_by_an_opaque_piece_percent": 46, "daylight_through_a_10_nm_film_percent": 16, "width_of_hyperbolic_range_eV": 0.0, "absorption_of_a_small_sphere_in_water_um2_per_um3": {"400 to 700 nm": 5.9, "700 to 1350 nm": 6.3}, "mean_interband_ε2_from_800_to_2500_nm": 23}, "structure": {"cell": {"a": 4.265, "c": 3.174}, "sites": [["Ta", "1a", 0, 0, 0], ["Ru", "2e", 0, 0.5, 0.5], ["Zn", "1c", 0.5, 0.5, 0]], "relaxed_in": "r²SCAN", "starting_structure": "a calculated one from the Open Quantum Materials Database"}, "ground_state": {"method": "r²SCAN", "program": "dft", "energy_above_hull_meV_per_atom": 62, "magnetic_order": "none"}, "notes_on_the_results": {"notes": ["The free electrons' plasma energy is 4.81 eV (4.3 across c and 5.7 along c). The plasmon is given for light polarised along c, where the crystal conducts best. That polarisation's ε₁ first rises through zero at 1.42 eV, but with an ε₂ of 6.9 that is too damped to count as a plasmon. The lowest zero that is sharp, or has little loss, is the plasmon at 17.36 eV.", "Up to 8 eV, the mean ε₂ of the transitions between bands has a local peak of 37 at 2.7 eV. For light polarised along c, the ε₂ of the transitions between bands is already over 1 at 0.3 eV, the lowest energy that is looked at, so no onset is given. A clear window, in which it stays under 1 just above the plasmon, is looked for only where the plasmon lies under 5 eV.", "At 633 nm, depending on the polarisation, it reflects 49% across c and 43% along c, a contrast of 6 points.", "Between 0.5 and 5 eV, a small sphere of it in water absorbs with its most prominent peak at 1.34 eV, where its cross-section for each volume is 11 μm² per μm³ and ε is −4.0 + 7.3i for the polarisation that absorbs most. By 5 eV that cross-section has risen further, to 44. The sphere's plasmon needs ε₁ near −3.5 and a small ε₂.", "From 1.21 eV to 1.41 eV, ε₁ is negative for one polarisation and positive for another, and that is the widest of several such stretches. But to count as hyperbolic it has to be larger in size than ε₂ in both, and no such range is 0.05 eV wide. Within that stretch it comes nearest at 1.33 eV, where ε is 6.7 + 12i across c and −4.6 + 7.4i along c.", "The remaining notes are on the crystal's structure and ground state.", "The crystal lies 62 meV per atom above another structure of this formula, one from OQMD in space group P4/mmm too but with its atoms arranged differently."]}, "run_times": {"this_property": ["r²SCAN single point with independent-particle optics (4 atoms, 980 k-points, 490-point k-mesh for the optics, 63 bands, k·p interpolation between the k-points): 56 s on 4 vCPUs (Intel Xeon)."]}}